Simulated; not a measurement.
{"formula": "Mn5Rh6Si", "space_group": "Immm", "property": "magnetic ground state among collinear orders", "method": {"name": "r²SCAN", "program": "dft", "known_error": "On metals of V to Ni other than oxides and halides in our tests, it told rightly whether a magnet has a net moment or is an antiferromagnet in 82 of 96, made strong magnets' net moments 14% too large on average, and gave moments to 13 of 22 that have no magnetic order. Its competing phases and elements may have used any of our builds. Put on one zero, their energies agreed within 0.13 meV per atom in nine of ten, but about one magnetic run in fifty ended in another state."}, "notes": ["The moments are spins alone, and a site's is that within a sphere whose radius is about 0.4 of its atom's shortest bond.", "A label such as Mn1 counts that element's sites, in the structure's order.", "Plain r²SCAN's moments in the antiferromagnetic metals that we tested were about right where the measured ones are large, but 1 to 2 μB too high where those are about 2 μB or less. Plain r²SCAN also gives moments, small or large, to many metals that have no magnetic order.", "r²SCAN's large moments on Mn made several metals' volumes over 5% too large in our tests."], "caution": "Some of these results are doubtful; see the notes after them.", "values": {"magnetic_order": "antiferromagnetic", "kind_of_order_is_decided_in_this_method": true, "net_moment_μB_per_formula_unit": 0.0, "site_moments_μB": {"Mn1": [3.92, -3.92], "Mn2": [3.82, -3.82], "Mn3": [3.94, -3.94], "Rh1": [0.17, -0.17], "Rh2": [0.53, -0.53, 0.38, -0.38]}, "list_of_orders": [{"order": "the ground state's order (spins opposed in none of the Mn2–Mn3 pairs at 2.99 Å, half of the Mn1–Mn3 pairs at 3.00 Å, none of the Mn2–Mn3 pairs at 3.01 Å, all of the Mn3–Mn3 pairs at 4.22 Å and none at 4.25 Å)", "energy_meV_per_magnetic_atom": -9.3}, {"order": "parallel spins", "energy_meV_per_magnetic_atom": 0}, {"order": "spins opposed in none of the Mn2–Mn3 pairs at 2.99 Å, none of the Mn1–Mn3 pairs at 3.00 Å, half of the Mn2–Mn3 pairs at 3.01 Å, none of the Mn3–Mn3 pairs at 4.22 Å and none at 4.25 Å", "energy_meV_per_magnetic_atom": 2.0}, {"order": "spins opposed in all of the Mn2–Mn3 pairs at 2.99 Å, none of the Mn1–Mn3 pairs at 3.00 Å, half of the Mn2–Mn3 pairs at 3.01 Å, none of the Mn3–Mn3 pairs at 4.22 Å and none at 4.25 Å", "energy_meV_per_magnetic_atom": 10.3}]}, "structure": {"cell": {"a": 4.213, "b": 6.175, "c": 12.661}, "sites": [["Mn", "2a", 0, 0, 0], ["Mn", "4i", 0, 0, 0.3253], ["Mn", "4j", 0.5, 0, 0.1622], ["Rh", "4h", 0, 0.2282, 0.5], ["Rh", "8l", 0, 0.2599, 0.1613], ["Si", "2d", 0.5, 0, 0.5]], "relaxed_in": "r²SCAN", "starting_structure": "a calculated one from the Alexandria database"}, "ground_state": {"method": "r²SCAN", "program": "dft", "energy_above_hull_meV_per_atom": 0}, "notes_on_the_results": {"notes": ["By their coarse meshes of k-points, the list's energies can be several meV off.", "Spins are opposed in half of the Mn1–Mn3 pairs at 2.94 Å and in none of the Mn2–Mn3 pairs at 2.95 Å. The spins form (001) layers 2.1 Å apart, three up and three down.", "This is the lowest state found from 23 collinear starts. The list's distances and energies, per Mn, are from rougher runs with fewer k-points, on the structure relaxed from parallel spins. With the two compared states relaxed and with the full k-points, this state lies 28 meV per Mn below parallel spins. The list leaves out further states, from +6.4 up.", "In its magnetic order, a distortion shifts atoms by up to 0.02 Å, which is averaged out in the structure that is given."]}}